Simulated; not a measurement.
{"formula": "NdPdGa", "space_group": "Pnma", "property": "plasma frequency and Fermi velocity", "method": {"name": "r²SCAN", "program": "Our DFT code and BoltzTraP2 26.3.1", "known_error": "In our tests on 28 metals, its plasma frequencies missed the measured ones by 13% in the median and were mostly too high, most of all in the magnets Fe and FeSn, at 1.7 and 2.6 times the measured."}, "notes": ["BoltzTraP2 interpolated the bands from 2484 irreducible k-points. The sums over the Fermi surface are at 300 K, without spin–orbit coupling. The plasma frequency is Drude's, unscreened. All electrons are taken to have one mean free path λ, which isn't calculated. Correlations that make electrons heavier are left out.", "The remaining notes are on the crystal's structure and ground state.", "Nd is calculated as trivalent, with its 4f electrons held in the core, so their moment and levels are left out. Its PAW file is pslibrary's, regenerated with an added f projector that was set by agreement with VASP."], "caution": "The crystal's structure or ground state is in some doubt; see the notes after the results.", "structure": {"cell": {"a": 7.188, "b": 4.557, "c": 7.642}, "sites": [["Nd", "4c", 0.0222, 0.25, 0.1973], ["Pd", "4c", 0.2921, 0.25, 0.9067], ["Ga", "4c", 0.1742, 0.25, 0.579]], "relaxed_in": "r²SCAN", "starting_structure": "a calculated one from the Materials Project"}, "values": {"plasma_frequency_eV": 3.22, "rms_fermi_velocity_1e5_m_per_s": 3.76, "resistivity_times_mean_free_path_1e-16_ohm_m2": 19.4, "lowest_plasma_frequency_eV": 2.75, "highest_plasma_frequency_eV": 3.53, "resistivity_times_mean_free_path_along_best_axis_1e-16_ohm_m2": 16.3, "resistivity_times_mean_free_path_along_worst_axis_1e-16_ohm_m2": 25.7}, "ground_state": {"method": "r²SCAN", "program": "our DFT code", "energy_above_hull_meV_per_atom": 0, "magnetic_order_without_4f_moments": "none"}, "notes_on_the_results": {"notes": ["The plasma frequency is 3.53 eV along b, 3.34 along a and 2.75 along c, with a root mean square of 3.22. On their own k-mesh, these sums have 0.59 states per eV and atom at the Fermi level.", "The resistivity times λ is 16.3 × 10⁻¹⁶ Ω m² along b, 18.4 along a and 25.7 along c, with a harmonic mean of 19.4.", "The remaining notes are on the crystal's structure and ground state.", "Learned potentials relaxed some other structures of this formula and put them higher, and DFT didn't calculate them, so one may still be lower."]}, "run_times": {"this_property": ["Our DFT code, r²SCAN single point with band energies, 10 runs (12 atoms, 200 k-points): from 12 s (bands at 63 k-points) to 54 s (bands at 1,242 k-points) on 16 vCPUs (AMD EPYC), summing to 4.8 min.", "BoltzTraP2, band interpolation and Boltzmann transport, 5 runs (12 atoms, 8 bands): from 3 s (156 irreducible k-points) to 37 s (2,484 irreducible k-points) on 4 vCPUs (AMD EPYC), summing to 56 s.", "Together these used 81 vCPU-minutes."]}}